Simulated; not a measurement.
{"formula": "RbCdRuCl6", "space_group": "C2", "property": "refractive index and optical absorption", "method": {"name": "r²SCAN+rVV10 by independent particles, moved to HSE06's gap, without excitons, local fields, phonons or spin–orbit coupling", "program": "dft", "known_error": "We have no test on magnets, and in our tests on 54 other crystals with direct gaps over 1.2 eV, it missed the refractive index measured below the gap by 3% on average."}, "notes": ["The onsets share the error of HSE06's gap. In our one test on a magnet of a 4d or 5d metal HSE06's gap was about 2 eV wider than the measured one, and in 44 magnetic insulators of 3d metals it missed by 0.7 eV on average.", "Coordinates of k are in the reciprocal axes of the conventional cell.", "The remaining notes are on the crystal's structure and ground state.", "Without a U, the gap in r²SCAN+rVV10 of a compound with moments on an open d shell can be several times too narrow.", "r²SCAN+rVV10 can choose the wrong magnetic order, or give one to a crystal that really has none."], "caution": "Some of these results are doubtful; see the notes after them.", "values": {"refractive_index_at_long_wavelengths": 1.81, "electronic_permittivity": 3.29, "refractive_index_at_589_nm": 2.04, "refractive_index_at_589_nm_by_polarisation": {"perpendicular to the bc plane": 1.85, "along c": 2.07, "along b": 2.2}, "birefringence_at_long_wavelengths": 0.071, "birefringence_at_589_nm": 0.346, "abbe_number": null, "onset_of_direct_absorption_at_1_per_μm_eV": 2.09, "onset_above_band_gap_eV": 0.02, "onset_of_direct_absorption_at_10_per_μm_eV": 3.95, "direct_absorption_at_589_nm_per_μm": 1.4, "efficiency_of_an_ideal_solar_cell_0.5_μm_thick_by_direct_absorption_percent": 10.8}, "structure": {"cell": {"a": 15.562, "b": 11.151, "c": 6.57, "beta": 114.34}, "sites": [["Rb", "2a", 0, 0, 0], ["Rb", "2b", 0, 0.4689, 0.5], ["Cd", "4c", 0.2464, 0.815, 0.7226], ["Ru", "4c", 0.2479, 0.1514, 0.7681], ["Cl", "4c", 0.1464, 0.2832, 0.8486], ["Cl", "4c", 0.1483, 0.166, 0.3833], ["Cl", "4c", 0.1524, 0.6558, 0.843], ["Cl", "4c", 0.1528, 0.5059, 0.2863], ["Cl", "4c", 0.1533, 0.9915, 0.7958], ["Cl", "4c", 0.1584, 0.805, 0.2876]], "relaxed_in": "r²SCAN+rVV10", "starting_structure": "a calculated one from the Alexandria database"}, "ground_state": {"method": "r²SCAN+rVV10", "program": "dft", "energy_above_hull_meV_per_atom": 48, "magnetic_order": "ferromagnetic", "kind_of_order_is_decided_in_this_method": false}, "notes_on_the_results": {"notes": ["Every transition is moved up by 1.49 eV, which makes the least direct gap 2.08 eV, as in HSE06. That is also its band gap.", "The transition across r²SCAN+rVV10's least direct gap, at a point near k = (0.56, 0, −0.48), is weak: its Kane energy 2|p|²/m is 0.01 eV, as a mean over polarisations. No transition at that point up to 3.0 eV higher has a mean Kane energy of 1 eV.", "The polarisations' onsets lie close together: their spread, from where one reaches 1 per μm to where all do, is 0.08 eV.", "Up to 9 eV, the mean ε₂, smoothed by 0.1 eV, has 5 peaks, of which the lowest in energy and the most prominent are 0.99 at 2.3 eV, 1.2 at 4.7 eV, 3.4 at 6.3 eV and 4.9 at 7.4 eV.", "Light of 589 nm lies above the direct gap, so the index there is the real part of a complex one, which we haven't tested and which can change fast with the wavelength. The mean index doesn't rise from 656 nm to 486, where it is 1.91 and 1.70, so it has no Abbe number.", "Sunlight (AM1.5G) offers 13.0 mA/cm² above the band gap of 2.08 eV, of which a film 500 nm thick on a mirror, with no reflection at its front, absorbs 6.7. With only the radiative loss of a perfect absorber with that gap, a film's efficiency would be 10.8%. That is as uncertain as the absorption near the edge.", "The shift exceeds the gap that it corrects, so the strength of the absorption near the edge is uncertain. Where that absorption is strong, the index is uncertain too, even at long wavelengths. In a magnet one shift for all transitions is crude, and those within an ion's own shell, which colour many such crystals, are missing.", "The remaining notes are on the crystal's structure and ground state.", "The crystal's relaxation began in space group P312 with 9 atoms in the primitive cell, and didn't keep that symmetry.", "The ground state leaves out spin–orbit coupling, which is strong on Ru, and can change or remove the moments, and with them the order and any gap."]}, "run_times": {"this_property": ["HSE06 single point with band energies (18 atoms, 18 k-points, bands at 6 k-points, spin-polarised): 3.3 min on 16 vCPUs (Intel Xeon).", "r²SCAN+rVV10 single point with independent-particle optics (18 atoms, 80 k-points, 20-point k-mesh for the optics, 190 bands, k·p interpolation between the k-points, spin-polarised): 97 s on 16 vCPUs (Intel Xeon).", "r²SCAN+rVV10 single point with independent-particle optics (18 atoms, 80 k-points, 1 k-point for the optics, 39 empty bands, spin-polarised): 60 s on 16 vCPUs (AMD EPYC).", "Together these used 95 vCPU-minutes."]}}